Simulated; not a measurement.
{"material": "amorphous C₅₂Si₃₆H₁₂ at 2.365 g/cm³", "nominal_atomic_percent": {"C": 52.0, "H": 12.0, "Si": 36.0}, "how_its_cells_were_made": "Learned potentials (NEPs) cooled 6 melts of about 110 atoms (starting temperature 3500 to 3800 K) at 7.6 to 33 K/ps, at the stated density. Of several coolings of each, the amorphous one of lowest energy was annealed by the learned potential PET-MAD. The amorphous ones were 1 from NEP89 and 5 from the NEP fitted to PBEsol. VASP, in r²SCAN+rVV10 without spin, then relaxed each glass's atoms at 0 K. Springs hindered gas molecules from forming while it was hot. The density is an input. So fast a quench leaves far more dangling bonds than a real film has, and the composition may really crystallise or unmix.", "cell": "Number 4 of 6. One cell's values scatter about the glass's.", "atoms_in_the_cell": {"C": 56, "H": 12, "Si": 39}, "structure": {"method": "A learned potential's quench, last relaxed in r²SCAN+rVV10 by our DFT code.", "cubic_cell_side_angstrom": 10.772, "positions_angstrom": {"C": [[8.78, 4.6, 2.51], [6.16, 6.15, 1.9], [2.67, 2.77, 9.13], [9.02, 0.78, 0.13], [2.11, 7.19, 3.76], [4.26, 0.28, 8.18], [0.08, 9.86, 1.97], [5.46, 8.81, 1.23], [4.3, 6.21, 10.02], [4.37, 2.16, 2.48], [1.55, 2.93, 3.54], [2.51, 8.4, 8.65], [1.91, 6.55, 6.27], [8.56, 0.33, 4.11], [1.45, 4.01, 4.65], [10.52, 8.83, 10.21], [5.46, 3.0, 2.4], [1.51, 0.78, 0.45], [8.95, 9.67, 7.23], [8.88, 5.7, 10.58], [1.48, 0.4, 8.14], [3.35, 9.78, 2.96], [2.43, 7.91, 0.79], [9.27, 9.06, 5.98], [5.74, 1.09, 0.12], [0.88, 6.2, 9.55], [4.5, 5.67, 4.45], [0.23, 0.17, 8.02], [10.64, 6.39, 8.29], [9.67, 10.63, 8.01], [0.36, 10.58, 5.31], [0.52, 3.93, 5.65], [8.45, 1.74, 1.21], [8.2, 0.14, 1.28], [3.36, 1.35, 5.79], [8.81, 8.1, 3.0], [3.31, 5.03, 1.77], [3.41, 2.99, 10.44], [10.18, 2.86, 5.85], [7.53, 7.26, 7.91], [10.65, 9.29, 5.43], [7.2, 1.81, 8.29], [2.9, 0.05, 0.14], [6.2, 9.5, 6.27], [6.98, 10.07, 9.39], [0.3, 6.51, 1.74], [7.6, 8.18, 3.87], [10.04, 6.43, 4.98], [0.25, 2.03, 3.2], [6.32, 4.13, 0.07], [9.22, 8.22, 10.18], [3.18, 9.27, 5.81], [4.9, 7.21, 4.36], [7.11, 6.71, 6.61], [2.57, 0.12, 3.41], [0.42, 3.7, 0.77]], "H": [[8.15, 4.31, 3.37], [7.09, 5.62, 6.51], [5.05, 5.18, 5.27], [8.52, 8.41, 0.22], [10.18, 2.57, 6.9], [9.22, 3.39, 5.71], [4.77, 6.15, 9.03], [6.74, 7.2, 10.17], [7.26, 2.88, 8.47], [6.59, 4.2, 9.78], [7.87, 1.0, 3.59], [7.32, 1.62, 7.22]], "Si": [[9.15, 9.88, 2.62], [3.47, 8.4, 4.17], [2.96, 1.61, 7.72], [9.7, 6.34, 3.01], [3.57, 9.33, 1.22], [1.44, 2.52, 10.45], [3.14, 1.87, 3.93], [8.87, 6.73, 9.08], [0.67, 7.98, 8.84], [6.64, 2.5, 0.9], [2.18, 10.69, 5.27], [5.51, 7.66, 6.1], [5.82, 0.75, 9.06], [2.62, 7.0, 9.92], [2.17, 6.58, 2.05], [9.81, 3.0, 1.98], [6.56, 10.21, 0.47], [2.59, 5.65, 4.78], [5.61, 7.13, 0.35], [10.65, 10.59, 0.24], [7.28, 9.09, 7.89], [1.1, 0.55, 2.33], [6.08, 7.67, 2.95], [7.6, 5.22, 1.06], [0.76, 7.6, 5.0], [10.67, 5.48, 0.21], [8.5, 7.37, 5.39], [7.64, 9.72, 5.0], [1.99, 3.75, 1.84], [0.6, 8.28, 1.13], [4.06, 1.46, 0.64], [10.13, 1.27, 4.73], [0.31, 5.65, 6.55], [8.36, 0.58, 9.17], [2.87, 10.21, 9.09], [4.33, 4.57, 0.12], [4.52, 10.48, 6.41], [3.1, 7.81, 6.98], [4.96, 4.89, 2.76]]}}, "density": {"method": "It's an input.", "g_per_cm3": 2.37}, "pressure": {"method": "The static pressure at that density, in r²SCAN+rVV10 by our DFT code.", "known_error": "It was within 1.5 GPa of VASP's in 19 films. It depends on the quench, and isn't a prediction of a deposited film's stress.", "gpa": -4.5}, "thermal_conductivity": {"method": "Calculated by the harmonic theory of Allen and Feldman, in r²SCAN+rVV10 without spin, by our plane-wave PAW DFT code. That relaxed the cell's atoms again at its volume, to 0.003 eV/Å, and found its force constants by perturbation theory, at 500 eV and the k-point (¼, ¼, ¼). They were interpolated to 4×4×4 wavevectors. The long-ranged forces of the Born charges are left out in this cell, where the filled and empty levels at that k-point, which may be a defect's, lie within 0.5 eV, and the levels there are smeared by 0.05 eV. A mode's diffusivity sums its couplings to the others by the heat flux, and we gave that sum's delta function a Gaussian's standard deviation of 1.8 meV, which is four spacings of the lower half of the modes. The modes have Bose–Einstein statistics, and the structure is frozen at every temperature. Anharmonicity, the long free paths of sound waves, any electrons' heat and a film's interfaces are left out.", "known_error": "It failed its check, and can read far too low. For 17 films of silicon nitride, silicon and carbon at room temperature, it gave a median 0.7 of the measured value, and 0.4 to 1.0 for eight in ten. It told them apart no better than one constant does. Hydrogenated silicon came out at a third of the measured value, and a bulk diamond-like carbon at under a tenth. Three carbon films read 0.8 to 1.5 at room temperature, and 0.4 to 0.9 at 100 K.", "cautions": ["Some of these results are doubtful; see the notes after them."], "at_300_k_w_per_m_k": 1.03, "along_x_y_and_z_at_300_k_w_per_m_k": [1.19, 0.954, 0.945], "by_temperature_w_per_m_k": {"100 K": 0.424, "150 K": 0.664, "200 K": 0.834, "250 K": 0.95, "300 K": 1.03, "400 K": 1.13, "500 K": 1.18, "600 K": 1.21}, "notes_on_the_results": {"cautions": ["In this cell, halving or doubling the Gaussian changes the value at 100 K by 21%."]}}, "run_times": ["r²SCAN+rVV10 relaxation, perturbation theory and Allen–Feldman sums in our DFT code (107 atoms): 563 s on 16 vCPUs (AMD EPYC)."]}